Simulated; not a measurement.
{"formula": "CaFeGe2O6", "space_group": "P2_1/c", "property": "relaxed structure and formation energy", "method": {"name": "r²SCAN+U (U = 2.5 eV on Fe)", "program": "dft", "known_error": "On oxides and halides with a U in our tests, it missed measured formation enthalpies by 0.03 eV per atom and volumes by 1% on average. Its competing phases and elements may have used any of our builds. Put on one zero, their energies agreed within 0.13 meV per atom in nine of ten, but about one magnetic run in fifty ended in another state."}, "notes": ["DFT took every step of the relaxation. No distortion of lower symmetry was looked for, except any that an order of spins or orbitals brings, so the crystal may be unstable against one.", "The hull is built from a list of measured and predicted phases of these elements, in the same method. Most of those were relaxed by a learned potential and then loosely by DFT, which in a few left the potential's cell as it was.", "The energies of the metals with a U, and of O₂, F₂ and Cl₂, each have a shift that is fitted to measured formation enthalpies.", "A label such as Ge1 counts that element's sites, in the structure's order.", "The formation energy is relative to fcc Ca, Fe's fitted energy, diamond Ge and O₂'s fitted energy.", "In our tests on oxides, the gap in r²SCAN with a U missed measured ones by 0.5 eV on average, and was about as often too wide as too narrow.", "r²SCAN+U can choose the wrong magnetic order, or give one to a crystal that really has none."], "caution": "Some of these results are doubtful; see the notes after them.", "values": {"formation_energy_eV_per_atom": -2.19, "energy_above_hull_meV_per_atom": 24, "band_gap_eV": 1.79, "gap_is_direct": true, "least_direct_gap_eV": 1.79, "density_g_per_cm3": 4.69, "volume_Å3_per_atom": 11.94, "magnetic_order": "antiferromagnetic", "kind_of_order_is_decided_in_this_method": true, "net_moment_μB_per_formula_unit": 0.0, "dimensions_of_bonding": 3, "is_polar": false, "nearest_neighbours_Å": {"Ge–O": 1.71, "Fe–O": 2.01, "Ca–O": 2.36}, "neighbours": {"Ca": "7 O at 2.36 to 2.61 Å [2 more O at 3.26 to 3.31 Å]", "Fe": "6 O at 2.01 to 2.27 Å [FeO₆ octahedron, uneven bonds, angles 75 to 103°]", "Ge1": "5 O (4 at 1.76 to 1.90 and 1 at 2.14 Å)", "Ge2": "4 O (1 at 1.71, 1 at 1.73 and 2 at 1.80 Å) [GeO₄ tetrahedron, angles 103 to 123°]", "O1": "2 Ge at 1.77 and 2.14 Å, 1 Fe at 2.27 Å and 1 Ca at 2.59 Å", "O2": "2 Ge at 1.79 and 1.90 Å (121° apart) and 2 Ca at 2.49 and 2.61 Å", "O3 and O5": "1 Ge at 1.73 to 1.76 Å, 2 Fe at 2.11 to 2.18 Å and 1 Ca at 2.38 to 2.40 Å", "O4": "1 Ge at 1.71 Å, 1 Fe at 2.01 Å (Ge–O–Fe 135°) and 1 Ca at 2.36 Å", "O6": "2 Ge at 1.80 Å (124° apart) and 1 Ca at 2.45 Å"}, "shortest_distances_of_other_pairs_Å": {"Ge–Ge": 2.93, "Fe–Ge": 2.99, "Fe–Fe": 3.07, "Ca–Fe": 3.22, "Ca–Ge": 3.38}, "lowest_mixture_of_other_formulas": [{"formula": "CaGe2O5", "space_group": "Pbam", "share_of_atoms": 0.457, "formation_energy_eV_per_atom": -2.377, "structure_is_from": "the Materials Project"}, {"formula": "Ca3Fe2Ge3O12", "space_group": "Ia-3d", "share_of_atoms": 0.286, "formation_energy_eV_per_atom": -2.442, "structure_is_from": "the Materials Project"}, {"formula": "Fe2GeO4", "space_group": "Fd-3m", "share_of_atoms": 0.25, "formation_energy_eV_per_atom": -1.718, "structure_is_from": "the Materials Project"}, {"formula": "Ge", "share_of_atoms": 0.007}], "energy_above_that_mixture_meV_per_atom": 24, "lower_form_from_a_second_start": {"space_group": "P2_1/c", "cell": {"a": 10.355, "b": 9.016, "c": 5.439, "beta": 106.76}, "sites": [["Ca", "4e", 0.2475, 0.055, 0.0023], ["Fe", "4e", 0.2517, 0.6614, 0.0007], ["Ge", "4e", 0.0337, 0.1521, 0.3037], ["Ge", "4e", 0.4617, 0.1507, 0.6927], ["O", "4e", 0.1123, 0.5098, 0.7653], ["O", "4e", 0.1064, 0.2178, 0.6257], ["O", "4e", 0.1406, 0.6599, 0.2842], ["O", "4e", 0.379, -0.0094, 0.729], ["O", "4e", 0.3648, 0.6508, 0.7235], ["O", "4e", 0.3908, 0.2177, 0.3707]]}}, "structure": {"cell": {"a": 10.326, "b": 9.088, "c": 5.266, "beta": 104.85}, "sites": [["Ca", "4e", 0.225, 0.0501, 0.0353], ["Fe", "4e", 0.2648, 0.663, 0.0372], ["Ge", "4e", 0.0146, 0.1486, 0.4022], ["Ge", "4e", 0.4558, 0.1519, 0.6822], ["O", "4e", 0.0821, 0.525, 0.8522], ["O", "4e", 0.1049, 0.2449, 0.6898], ["O", "4e", 0.1463, 0.6715, 0.3089], ["O", "4e", 0.3611, 0.0083, 0.7445], ["O", "4e", 0.371, 0.6459, 0.74], ["O", "4e", 0.3983, 0.194, 0.3386]], "relaxed_in": "r²SCAN+U (U = 2.5 eV on Fe)", "before_relaxation": {"source": "a calculated one from the Materials Project", "space_group": "P2_1/c", "cell": {"a": 10.417, "b": 9.264, "c": 5.364, "beta": 104.72}, "sites": [["Ca", "4e", 0.2265, 0.0472, 0.0293], ["Fe", "4e", 0.2641, 0.6609, 0.0312], ["Ge", "4e", 0.0154, 0.1488, 0.4032], ["Ge", "4e", 0.4559, 0.1538, 0.6696], ["O", "4e", 0.0815, 0.5232, 0.8477], ["O", "4e", 0.1049, 0.2463, 0.6866], ["O", "4e", 0.148, 0.6724, 0.2982], ["O", "4e", 0.3607, 0.0125, 0.735], ["O", "4e", 0.3701, 0.6484, 0.7419], ["O", "4e", 0.4001, 0.1916, 0.3261]]}}, "notes_on_the_results": {"notes": ["Through its 7 O, Ca shares edges with 3 Fe and 2 Ge, and corners with 2 Ca and 7 Ge. Through its 6 O, Fe shares edges with 3 Ca, 2 Fe and 1 Ge, and corners with 5 Ge. Through its 5 O, Ge1 shares edges with 2 Ca, 1 Fe and 1 Ge, and corners with 3 Ca, 2 Fe and 2 Ge (Ge–O–Ge 121°). Through its 4 O, Ge2 shares corners with 4 Ca, 3 Fe and 2 Ge (Ge–O–Ge 124°).", "Started from a learned potential's guess instead, DFT relaxes the crystal into another form, with space group P2_1/c and 12.16 Å³ per atom, which is 18 meV per atom lower. That form is antiferromagnetic, with moments of up to 3.45 μB within atomic spheres.", "Neighbours in that form: Ca has 8 O at 2.35 to 2.74 Å. Fe has 6 O at 2.05 to 2.21 Å [FeO₆ octahedron, angles 81 to 98°]. Ge1 and Ge2 have 4 O at 1.71 to 1.82 Å [GeO₄ tetrahedron, angles 101 to 120°]. O1 and O4 have 1 Ge at 1.71 to 1.72 Å, 1 Fe at 2.05 to 2.13 Å and 1 Ca at 2.35 to 2.36 Å. O2 and O6 have 2 Ge at 1.80 to 1.82 Å (128 to 129° apart) and 2 Ca at 2.58 to 2.74 Å. O3 and O5 have 1 Ge at 1.72 to 1.73 Å, 2 Fe at 2.13 to 2.21 Å and 1 Ca at 2.35 to 2.37 Å. The shortest Fe–Fe distance is 3.15 Å, Ca–Ge 3.23 Å, Ge–Ge 3.24 Å, Ca–Fe 3.33 Å and Fe–Ge 3.39 Å.", "The other values and the later notes are of the crystal, and not of that form.", "Another structure of this formula, one from the Materials Project in space group C2/c, lies 18 meV per atom below the crystal. That structure has a formation energy of −2.208 eV per atom and 12.2 Å³ per atom, and is listed with 40 atoms in its primitive cell. On its own mesh of k-points, that structure's gap is 1.4 eV in r²SCAN+U (a full calculation may find another magnetic order, and a gap that differs by about 1 eV). The Materials Project or the COD lists a sample in that space group.", "The CaGe₂O₅ in the mixture lies 2 meV per atom below a measured form, which is in space group P-1 (COD 8103645).", "Occupations of the d shells' natural orbitals, out of 1 for each spin, with U = 2.5 eV on Fe: Fe, majority 1.00 × 3, 0.99 × 2 and minority 0.98, 0.12, 0.08, 0.04, 0.03.", "The electrons with a U may settle in several states, and this is the lowest that a search found in this cell.", "The band gap is direct, at Γ. The valence bands are as high at the zone-boundary point k = (0.5, 0.5, 0), to within 0.01 eV. Here k is in the reciprocal axes of the conventional cell."]}, "run_times": {"relaxation_and_ground_state": ["The learned potential PET-OMat, first guess at the structure, which DFT may not use (40 atoms): 13 s on 4 vCPUs (Intel Xeon).", "r²SCAN+U single point, 40 runs (spin-polarised): from 17 s (40 atoms, 24 k-points) to 2.9 min (40 atoms, 84 k-points) on 16 vCPUs, summing to 26 min.", "r²SCAN+U single point, 4 runs (40 atoms, light settings): from 26 s (16 k-points) to 42 s (12 k-points, spin-polarised) on 4 vCPUs (Intel Xeon), summing to 2.1 min.", "r²SCAN+U search for the lowest filling of the orbitals, 4 runs (40 atoms, 6 k-points, spin-polarised, light settings): 78 s to 12 min each on 4 vCPUs (Intel Xeon), summing to 21 min.", "r²SCAN+U relaxation, 7 runs (40 atoms, spin-polarised): from 44 s (16 k-points, 5 steps) to 4.0 min (20 k-points, 10 steps) on 16 vCPUs (Intel Xeon), summing to 13 min.", "r²SCAN+U single point with band energies, 2 runs (40 atoms, 84 k-points, spin-polarised): 2.6 min (bands at 16 k-points) and 2.7 min (bands at 59 k-points) on 16 vCPUs (Intel Xeon).", "Together these used 13 vCPU-hours."]}}